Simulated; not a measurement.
{"series": "A radical breaks one of a surface atom's bonds (the etchant: F; the surface: Si(100)-(2×1), with one F on each dimer atom; the site: 1; the atom's end groups: F; the atom's bonds to the solid: 3; the atom that the radical attacks: the reacting one; the kind of bond: one to the solid)", "what_changes": "the atom's replaced neighbours, and where an atom has unlike bonds the one that breaks", "about": "These values are gathered from the members' own records, and the series may have further members that aren't given here. A pair of members is compared in the methods that have both. The methods disagree on it if two put it in opposite orders, each by more than any stated margin, and it's otherwise too close to tell if one is within that margin. Signs are counted likewise. A percentage is null where the mean size is within the margin. Agreement between methods doesn't show that they're right.", "quantities": [{"quantity": "the largest rise on the whole way from the reactants to the products, any desorption included, in eV"}, {"quantity": "the reaction energy, in eV", "methods_and_checks": [{"for": ["1 Ge, bond to *Ge (a back bond)", "2 Ge, bond to *Ge (a back bond)", "3 Ge, bond to *Ge (a back bond)", "3 Ge, bond to *GeF (a dimer bond)", "none, bond to *Si (a back bond)", "none, bond to *SiF (a dimer bond)"], "about": "Plane-wave PAW DFT on slabs in the DFT code, with no zero-point terms. A learned potential proposed the structures, r²SCAN+rVV10 converged them, and any other method is a single point on those. For five abstractions of H from silanes and germane by H or Br atoms in the gas, whose measured activation energies are 0.03 to 0.22 eV, r²SCAN+rVV10 and HSE06-D3(BJ) gave no barrier, and CCSD(T) on r²SCAN+rVV10's paths was 67% too low, so all missed our mark. The highest step of one atom's removal didn't predict the measured activation energies of eight whole etches of Si and SiO₂, and missed our mark. Three of those, all by halogens or their atoms, had a stage for which no path to a stable product was found, and the other five were off by 0.8 eV on average (about 80%). RPBE has no dispersion term, so can put a state that dispersion binds, as it does a large adsorbed molecule, far too high. The methods' agreement is therefore also counted without it. A value “on a cluster” is a hybrid's on the slab, corrected to the named method on a cluster that is cut from it, and so isn't independent of that hybrid's."}, {"for": ["1 Ge, bond to *SiF (a dimer bond)", "2 Ge, bond to *SiF (a dimer bond)"], "about": "Plane-wave PAW DFT on slabs in the DFT code, with no zero-point terms. A learned potential proposed the structures, r²SCAN+rVV10 converged them, and any other method is a single point on those. For five abstractions of H from silanes and germane by H or Br atoms in the gas, whose measured activation energies are 0.03 to 0.22 eV, r²SCAN+rVV10 and HSE06-D3(BJ) gave no barrier, and CCSD(T) on r²SCAN+rVV10's paths was 67% too low, so all missed our mark. The highest step of one atom's removal didn't predict the measured activation energies of eight whole etches of Si and SiO₂, and missed our mark. Three of those, all by halogens or their atoms, had a stage for which no path to a stable product was found, and the other five were off by 0.8 eV on average (about 80%). RPBE has no dispersion term, so can put a state that dispersion binds, as it does a large adsorbed molecule, far too high. The methods' agreement is therefore also counted without it."}], "members": [{"member": "1 Ge, bond to *Ge (a back bond)", "note": "Its own record lists a doubt.", "r²SCAN+rVV10": -3.87, "CCSD(T) on a cluster": -3.64, "HSE06-D3(BJ)": -3.58, "rev-vdW-DF2": -4.01, "RPBE": -3.5, "ωB97M-V on a cluster": -3.76}, {"member": "1 Ge, bond to *SiF (a dimer bond)", "note": "Its own record lists a doubt. One of its states has partly filled levels, and so no true spin state. It's to the lowest product found. The first search's product gives -3.84 eV in r²SCAN+rVV10.", "r²SCAN+rVV10": -4.07, "HSE06-D3(BJ)": -3.84, "rev-vdW-DF2": -4.14, "RPBE": -3.57}, {"member": "2 Ge, bond to *Ge (a back bond)", "note": "Its own record lists a doubt. A search for the etchant's first reaction there has a record of its own.", "r²SCAN+rVV10": -3.91, "CCSD(T) on a cluster": -3.67, "HSE06-D3(BJ)": -3.62, "rev-vdW-DF2": -4.07, "RPBE": -3.55, "ωB97M-V on a cluster": -3.79}, {"member": "2 Ge, bond to *SiF (a dimer bond)", "note": "Its own record lists a doubt. One of its states has partly filled levels, and so no true spin state. It's to the lowest product found. The first search's product gives -3.81 eV in r²SCAN+rVV10.", "r²SCAN+rVV10": -4.08, "HSE06-D3(BJ)": -3.84, "rev-vdW-DF2": -4.13, "RPBE": -3.57}, {"member": "3 Ge, bond to *Ge (a back bond)", "note": "Its own record lists a doubt.", "r²SCAN+rVV10": -3.92, "HSE06-D3(BJ)": -3.63, "rev-vdW-DF2": -4.08, "RPBE": -3.57, "ωB97M-V on a cluster": -3.81}, {"member": "3 Ge, bond to *GeF (a dimer bond)", "note": "Its own record lists a doubt.", "r²SCAN+rVV10": -4.44, "HSE06-D3(BJ)": -4.14, "rev-vdW-DF2": -4.54, "RPBE": -3.85, "ωB97M-V on a cluster": -4.36}, {"member": "none, bond to *Si (a back bond)", "note": "Its own record lists a doubt. A search for the etchant's first reaction there has a record of its own.", "r²SCAN+rVV10": -3.74, "CCSD(T) on a cluster": -3.53, "HSE06-D3(BJ)": -3.48, "rev-vdW-DF2": -3.83, "RPBE": -3.32, "ωB97M-V on a cluster": -3.59}, {"member": "none, bond to *SiF (a dimer bond)", "note": "Its own record lists a doubt.", "r²SCAN+rVV10": -4.07, "CCSD(T) on a cluster": -3.9, "HSE06-D3(BJ)": -3.84, "rev-vdW-DF2": -4.14, "RPBE": -3.57, "ωB97M-V on a cluster": -3.94}], "agreement": {"margin": 0.03, "all methods but CCSD(T) on a cluster and RPBE and ωB97M-V on a cluster": {"on_each_member's_sign": {"agree": 8, "disagree": 0}, "on_each_pair's_order": {"agree": 24, "disagree": 0, "too_close_to_tell": 4}}, "all methods": {"on_each_member's_sign": {"agree": 8, "disagree": 0}, "on_each_pair's_order": {"agree": 17, "disagree": 0, "too_close_to_tell": 11}}, "HSE06-D3(BJ) against r²SCAN+rVV10": {"on_each_member's_sign": {"agree": 8, "disagree": 0}, "on_each_pair's_order": {"agree": 24, "disagree": 0, "too_close_to_tell": 4}, "mean_difference": 0.266, "mean_absolute_difference_as_percent_of_the_mean_size": 6.6, "mean_absolute_difference_in_changes_between_members_as_percent_of_their_mean_size": 14.7}, "rev-vdW-DF2 against r²SCAN+rVV10": {"on_each_member's_sign": {"agree": 8, "disagree": 0}, "on_each_pair's_order": {"agree": 24, "disagree": 0, "too_close_to_tell": 4}, "mean_difference": -0.105, "mean_absolute_difference_as_percent_of_the_mean_size": 2.6, "mean_absolute_difference_in_changes_between_members_as_percent_of_their_mean_size": 21.9}, "RPBE against r²SCAN+rVV10": {"on_each_member's_sign": {"agree": 8, "disagree": 0}, "on_each_pair's_order": {"agree": 18, "disagree": 0, "too_close_to_tell": 10}, "mean_difference": 0.45, "mean_absolute_difference_as_percent_of_the_mean_size": 11.2, "mean_absolute_difference_in_changes_between_members_as_percent_of_their_mean_size": 44.1}, "ωB97M-V on a cluster against r²SCAN+rVV10": {"on_each_member's_sign": {"agree": 6, "disagree": 0}, "on_each_pair's_order": {"agree": 13, "disagree": 0, "too_close_to_tell": 2}, "mean_difference": 0.117, "mean_absolute_difference_as_percent_of_the_mean_size": 2.9, "mean_absolute_difference_in_changes_between_members_as_percent_of_their_mean_size": 10.2}, "CCSD(T) on a cluster against r²SCAN+rVV10": {"on_each_member's_sign": {"agree": 4, "disagree": 0}, "on_each_pair's_order": {"agree": 5, "disagree": 0, "too_close_to_tell": 1}, "mean_difference": 0.213, "mean_absolute_difference_as_percent_of_the_mean_size": 5.5, "mean_absolute_difference_in_changes_between_members_as_percent_of_their_mean_size": 22.3}}}]}